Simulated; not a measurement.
{"formula": "Sb4Se3S3", "space_group": "Pmc2_1", "property": "point defect", "of": {"defect": "F on S's site", "site": ["S", "2b", 0.5, 0.4454, 0.2651]}, "method": {"name": "r²SCAN+rVV10 supercell at one k-point, searched from several starting structures in PBEsol, corrected for its size, and set against HSE06's band edges", "program": "VASP 6.6.1, with our DFT code for the band edges and the permittivity, and pydefect 0.10.1 for the correction", "known_error": "Twenty donors' levels were 0.15 eV from measured ones on average, but the seven deeper than 0.1 eV were 0.4 off and the worst 1.4; formation energies were 0.5 eV off for Schottky and Frenkel pairs, nearly all in halides, and a like calculation of neutral oxygen vacancies was 0.8 eV off."}, "notes": ["Charges from +1 to −1 were calculated, in a supercell of 60 atoms whose images lie 11.4 Å apart. There, at one mean-value k-point, away from Γ, VASP relaxed 13 defect structures with PBEsol, and then, with r²SCAN+rVV10, the best at each charge that the defect held. A relaxation stops, often at its first step in the second functional, once it is predicted to gain under 4 meV more in the first or 8 meV in the second, and that gain is counted. One that runs out of steps may have up to 50 meV left. The size correction (after Kumagai and Oba) uses a static permittivity of 12 to 130 by axis. Of three sites it is on the one that is lowest at a charge of +1, by 0.07 and 0.08 eV in PBEsol. Its other charges were started only there, and on another site its levels may differ.", "Only the nearest neighbours are listed, so longer bonds may be left out.", "The remaining notes are on the crystal's structure and ground state.", "Without spin–orbit coupling, a narrow gap in r²SCAN+rVV10 of a compound of Sb, Te, Hg or Tl can be too wide as well as too narrow."], "structure": {"cell": {"a": 3.913, "b": 11.407, "c": 11.611}, "sites": [["Sb", "2a", 0, 0.0885, 0], ["Sb", "2a", 0, 0.2937, 0.3222], ["Sb", "2b", 0.5, 0.2098, 0.6225], ["Sb", "2b", 0.5, 0.4212, 0.9395], ["Se", "2a", 0, 0.049, 0.6869], ["Se", "2a", 0, 0.3815, 0.5285], ["Se", "2b", 0.5, 0.1233, 0.4152], ["S", "2a", 0, 0.3099, 0.8472], ["S", "2b", 0.5, 0.1968, 0.0932], ["S", "2b", 0.5, 0.4454, 0.2651]], "relaxed_in": "r²SCAN+rVV10", "starting_structure": "a calculated one from the Materials Project"}, "values": {"host_band_gap_eV": 1.49, "stable_charges": [1, -1], "transition_levels": [{"charges": "+1/-1", "above_valence_band_eV": 1.25, "below_conduction_band_eV": 0.24}], "formation_energy_with_fermi_level_at_valence_band_top_eV": {"+1": -0.47, "-1": 2.03}, "formation_energy_with_fermi_level_in_mid_gap_eV": 0.28, "growth_for_these_energies": {"favours_the_defect": "most", "chemical_potentials_from_elements_at_0_K_eV": {"F": -3.35, "S": -0.53}, "in_equilibrium_with": ["the phases into which the crystal would decompose, in its place", "elemental Sb", "solid Sb₂S₃ from the Materials Project", "solid SbF₃ from the Materials Project"]}}, "ground_state": {"method": "r²SCAN+rVV10", "program": "our DFT code", "energy_above_hull_meV_per_atom": 7, "magnetic_order": "none"}, "notes_on_the_results": {"notes": ["Aligned by the mean electrostatic potential, HSE06's valence-band top lies 0.21 eV below r²SCAN+rVV10's, and its conduction-band bottom 0.15 eV above r²SCAN+rVV10's, whose gap is 1.13 eV with the supercell's settings. These values leave out spin–orbit coupling, which narrows the ground state's gap by 0.05 eV. Unless it is said below, a deep level stays put while those edges move, so its depth changes by that edge's shift.", "The level (+1/−1) takes more than one electron at once (negative U), and there the charge 0 lies 0.24 eV higher by a hydrogen-like estimate.", "At a charge of +1, it has 2 Sb at 2.05 to 2.81 Å, where S had 3 Sb at 2.53 to 2.69 Å (of which 1 Sb is now 2.93 Å away), and lies 0.6 Å off the site. At a charge of −1, it has 3 Sb at 2.12 to 2.85 Å, where S had 3 Sb at 2.53 to 2.69 Å, and lies 0.6 Å off the site, and 2 Sb atoms have moved 0.8 to 0.9 Å off their sites.", "These energies put the crystal 7 meV per atom above its competing phases of other formulas, which is within the functional's error, so it is taken as level with them, which narrows the chemical potentials' range or fixes them.", "F₂ is taken as no richer than at 1000 K and 1 bar, and all else is at 0 K. With the Fermi level less than 0.47 eV above the valence-band top its energy is below zero, so it would form until it had pushed the Fermi level back."]}, "run_times": {"this_property": ["Our DFT code, r²SCAN single point, 2 runs (20 atoms): 11 s (20 k-points) and 1.7 min (90 k-points) on 4 vCPUs.", "Our DFT code, r²SCAN single point with band energies, 3 runs (20 atoms): from 8 s (48 k-points, bands at 4 k-points) to 37 s (20 k-points, bands at 60 k-points) on 16 vCPUs, summing to 73 s.", "Our DFT code, r²SCAN single point with band energies (20 atoms, 20 k-points, bands at 13 k-points): 23 s on 4 vCPUs (AMD EPYC 9R45).", "Our DFT code, HSE06 single point with band energies (20 atoms, 32 k-points, bands at 2 k-points): 2.9 min on 32 vCPUs (AMD EPYC).", "Our DFT code, r²SCAN DFPT Γ-point phonons, permittivity and Born charges with their ground state (20 atoms, 40 k-points, 160-point k-mesh for the density and further k-points of its own for the field's response): 13 s on one H100 GPU.", "Our DFT code, r²SCAN DFPT Γ-point phonons with their ground state (20 atoms, 162 k-points): 4.8 min on 16 vCPUs (AMD EPYC).", "pydefect, finite-size charge corrections, 12 runs: 2 to 3 s each on 4 vCPUs, summing to 29 s.", "Its runs, timed or not, include those on the perfect crystal, and any on an element, but not those behind its hull of competing phases."]}}